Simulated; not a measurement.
{"formula": "Cs4Mg2PbSn", "space_group": "Amm2", "property": "spin–orbit splittings at the band edges", "method": {"name": "r²SCAN with spin–orbit coupling", "program": "dft", "known_error": "In our tests on 11 semiconductors with no atom heavier than tellurium, r²SCAN's split-off energies were typically 5% under the measured ones (in Carrier and Wei, arXiv:cond-mat/0403409), while its gaps are usually too narrow, and its spin splittings have had only one test against measurement (Sakano et al., arXiv:1205.3005)."}, "notes": ["The bands, and so the gap, were made self-consistent with spin–orbit coupling, with no atom moved.", "Coordinates of k are in the reciprocal axes of the conventional cell.", "The remaining notes are on the crystal's structure and ground state.", "Without spin–orbit coupling, the gap in r²SCAN of a compound of Pb, Bi or Po can be far wider than the real one, as it is in PbTe and Bi₂Te₃."], "values": {"r²SCAN_gap_without_the_coupling_eV": 0.49, "r²SCAN_gap_with_the_coupling_eV": 0.44, "valence_top_at": "near k = (0.38, 0.08, 0.42)", "conduction_bottom_at": "Γ", "valence_spin_splitting_meV": 21, "conduction_spin_splitting_meV": 0, "conduction_spin_splitting_coefficient_α_eV_Å": 0.11}, "structure": {"cell": {"a": 6.953, "b": 12.219, "c": 9.142}, "sites": [["Cs", "4d", 0, 0.1669, 0], ["Cs", "4e", 0.5, 0.1688, 0.2738], ["Mg", "4c", 0.2513, 0, 0.6402], ["Pb", "2a", 0, 0, 0.3969], ["Sn", "2b", 0.5, 0, 0.8794]], "relaxed_in": "r²SCAN", "starting_structure": "a calculated one from the Open Quantum Materials Database"}, "ground_state": {"method": "r²SCAN", "program": "dft", "energy_above_hull_meV_per_atom": 0, "magnetic_order": "none"}, "notes_on_the_results": {"notes": ["Without the coupling, neither edge is a threefold level that lies clear of the other bands, so no split-off energy is given.", "Spins at the valence edge: the band's two branches lie 21 meV apart. The edge is a valley away from the k-points at which time reversal makes them meet, so it has no linear coefficient. Of such points the band comes nearest to the edge at Γ, 38 meV lower, near which its branches part by 2αk, with α of 0.37 eV Å across [0 0 1] and next to nothing along it.", "Spins at the conduction edge: the band's two branches lie within 1 meV of each other. Near Γ they part by 2αk, with a linear coefficient α of 0.11 eV Å along [0 1 0], under 0.05 along [1 0 0], and next to nothing at right angles to both. The spins turn the opposite way to k as k goes round the point, in Dresselhaus's pattern. Their component along any one axis makes up at most 83% of their squared length, with each direction of k weighted by its splitting squared. Rashba's pattern makes up 12% of the spins' squared length, with the same weights."]}, "run_times": {"this_property": ["r²SCAN+SOC single point with band energies (8 atoms, 36 k-points, with a search for the band edges over many further k-points): 64 s on 16 vCPUs (Intel Xeon)."]}}